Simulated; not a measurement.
{"film": "amorphous In–Ga–Zn oxide (In:Ga:Zn = 3:1:2)", "defect": "one added H", "series": "Added H atoms in amorphous In–Ga–Zn oxide (In:Ga:Zn = 3:1:2), from site to site", "method": "Plane-wave PAW DFT in our DFT code, at the one k-point (¼, ¼, ¼) and at the film's own fixed lattice. r²SCAN found the structures, with the middle of a smooth cutoff at 330 eV in the searches and then at 540 eV. HSE06, DD-PBE0 and HISS are single points at those structures, at 510 eV. DD-PBE0 has 1/ε∞ = 0.26 of exact exchange, by the film's calculated ε∞, and HISS is a double range-separated hybrid. An even number of electrons was relaxed without spin, and then tested for a lower magnetic state in r²SCAN, but in the hybrids only at saddles with a narrow gap. \"HSE06, relaxed\" is no single point, but has each structure converged again in HSE06. At each charge DFT relaxed starting structures about the site, and for a full shell that stayed there a learned potential proposed more. The lowest form at the site was taken, which needn't be the lowest in the cell. Where hops were searched, it then settled, step by step, into any lower minimum that it reaches with its electrons kept, either over less than 0.2 eV or, if that minimum is no hop away, by a way no higher than its lowest hop. Values are for the settled form unless they say otherwise. H was searched throughout one sphere, of radius 3.5 Å about an O, so its forms lie at different places. At +1 it's a hydroxyl. At −1 it was searched as H⁻ on metal, and separately as a hydroxyl beside two electrons that metals trap within 4.2 Å of the H, and a level takes the lower of those in each method unless it says otherwise. That second search mostly began by drawing two metals together as the O between them made way. It had no learned potential, hops or settling, so how fast its form arises is unknown, and charge 0 wasn't started from it. A formation energy has the Fermi level at the conduction edge, counts O from ½O₂ and H from ½H₂ at rest, and has Kumagai and Oba's correction for a charge's images. A level (q/q′) is the Fermi level at which those charges tie. Levels are counted from the same method's conduction edge in the perfect cell, with its atoms at rest, so a negative one is in the gap and a positive one in the band. That edge is at Γ, from a 2×2×2 mesh. Electrons that spread over more than a quarter of the atoms are the band's, and give no value. Atoms' shares and charges, lengths and harmonic wavenumbers are r²SCAN's. A free energy adds the ideal gas and three modes for each atom that comes or goes, and no other change in the film's vibrations or edges. To see whether the glass itself had relaxed, each full shell's form was undone, with any missing O put back in the best of up to 25 holes. A form one hop away wasn't, and may include such a gain. It's the end of one of the lowest few hops, and others may end lower. In, Ga and Zn count as bonded to O within 2.65, 2.35 and 2.5 Å, and to H within 2.45, 2.2 and 2.25. A bond to O is broken or made if it passes that by 0.15 Å on both sides. Coordinates are in Å from the O, the vacant site, the H or the middle of two H.", "film's_making": "The film is modelled by 7 cubic, periodic and stoichiometric cells of 168 atoms, with no surface and no hydrogen of their own. A learned potential cooled each from a melt, at 10 K/ps from 1,900 to 700 K, at no pressure. 1 more of this film's cells was dropped for beginning to crystallise. r²SCAN relaxed the cells to zero pressure, though a cube keeps a shear stress of about 1 GPa, and aged them: it put a vacancy (neutral, and +2) or a proton at each O, or a hydride beside each metal atom, relaxed, undid that and relaxed again, and kept any form that was over 0.04 eV lower with no O–O or metal–metal bond. A wider search can still find lower ones. A sputtered or ALD film isn't made so, and its structure may differ.", "known_errors": "At 34 sites r²SCAN's search was repeated with twice the effort and another seed. Of their 60 forms, 49 kept their energy within 0.05 eV. Seven came out lower, by up to 0.4 eV (about 30% of r²SCAN's gap), and four higher, by up to 0.75. Forms in five compositions were relaxed again in cells eight times as large, in r²SCAN at the lower cutoff and with no new search. Some bare vacancies then gave their electrons to the band, and fell by 0.4 to 1.5 eV (30% of r²SCAN's gap or more), so the small cell can hold forms that a film wouldn't. They were all three neutral ones whose filled level lay within 0.3 eV of the conduction edge, three of 13 from there to 0.7, and seven of nine at +1 within 0.6, but none of 13 deeper forms. With electrons kept at the defect, 39 levels moved by 0.05 eV (root mean square; 4% of that gap), and 81 formation energies by 0.06, but 20 others, in which more than five atoms move over 0.5 Å, by 0.18 (15%). At the same structures, 16 r²SCAN levels differed in VASP by 0.04 eV, and 40 formation energies by 0.07 (root mean squares; 3 and 5% of the gap). From each method's conduction edge, 29 levels lay on average 0.57 eV higher in r²SCAN than in the RPA with G₀W₀'s edge, and 0.40 higher in HSE06 (19 and 14% of G₀W₀'s gap). DD-PBE0's and HISS's differed from the RPA's by 2 and 5% of it (root mean squares), though their gaps are 17% wider. Those tests were made before the hydroxyl was searched at −1. With about twice the starts its energy stayed within 0.05 eV at 17 of 24 sites, fell at six, by up to 0.3 eV (about 25% of r²SCAN's gap), and rose at one, by 0.4. A site then also starts from the whole cell's other minima, which lowered about one in eight, by a median of 0.3 eV and up to 1.2. Others may be missed by as much. In cells eight times as large, 20 forms with two electrons trapped beside one H were relaxed again too. Five of the nine whose filled level lay over r²SCAN's conduction edge or within 0.3 eV of it gave them to the band, but none of 11 deeper ones. With their electrons kept, their levels moved by 0.05 eV (root mean square; 3% of r²SCAN's gap). With the hydroxyl, 13 r²SCAN levels differed in VASP by 0.02 eV (2% of the gap), and 11 lay on average 0.57 eV over the RPA's, HSE06's 0.36 over, DD-PBE0's 0.04 under and HISS's 0.06 over (19, 12, 1 and 2% of G₀W₀'s gap). The correction for images puts its whole charge at the H, which by a model of two point charges lowers its level by about 0.02 eV.", "lab_check": "We found no measured thermodynamic level or formation energy of this defect in an amorphous film, so those and their trends with composition are unchecked. r²SCAN and HSE06 make H a shallow donor in crystalline ZnO, In₂O₃ and β-Ga₂O₃, as H or muonium is observed to be, while DD-PBE0 and HISS put its (+1/−1) level 0.3 eV under β-Ga₂O₃'s conduction edge. In dense amorphous InGaZnO₄ each method makes the lowest H⁺ stabler than the lowest H⁻ up to the conduction edge, in all eight cells, and in HSE06 no neutral atom was stable at any of 58 sites, as measured carriers and muons imply. A hydroxyl beside two trapped electrons, which was searched after that check, is stabler than the cell's lowest H⁺ at the edge in one of them in DD-PBE0 and HISS, and in none in r²SCAN or HSE06. With no bar set, H⁻'s filled level there (at the 50 or so sites where it stood out from the valence band) was on average 27% shallower in HSE06 than a measured state that grows with H but may be OH's, and 3 to 6% deeper in HISS and DD-PBE0. Five of hydrogen's harmonic wavenumbers in crystalline ZnO and In₂O₃ were 5.3% from measured ones in r²SCAN (root mean square, with the stretches' anharmonicity taken out), which just misses our bar of 5%. HSE06's gap of amorphous InGaZnO₄ is 21% under measured ones, and DD-PBE0's and HISS's are 8 to 9% over.", "cell": {"atoms": "In36 Ga12 Zn24 O96", "side_Å": 12.87, "film's_density_g/cm³": 6.19}, "site": "cell 2, site 143, an O that was chosen at random, apart from its cell's others", "cell's_gap_eV": {"r²SCAN": 1.08, "HSE06": 2.16, "DD-PBE0": 2.94, "HISS": 3.06, "HSE06, relaxed": 2.2}, "calculated_static_permittivity_in_the_correction": 13.9, "charges": [{"charge": "+1", "starting_structures": "53, of which 11 went to another place or bonding", "hydrogen_is": "a hydroxyl", "hydrogen": [{"nearest_O_Å": 0.975, "next_O_Å": 2.16, "between_those_O_Å": 2.72, "nearest_O's_metals": "Zn at 1.94 Å (4 O), Zn at 2.11 Å (4 O), In at 2.30 Å (6 O)", "Bader_charge_e": 0.59}], "from_the_chosen_site_Å": 2.18, "film's_change": {"furthest_move": "Ga by 0.86 Å", "move_over_0.5_Å": "1 Ga, 1 O, 1 Zn and 1 In", "bonds_broken": "2 In–O, 1 Ga–O and 2 Zn–O", "bonds_made": "1 In–O, 1 Ga–O and 1 Zn–O"}, "atoms_within_3.5_Å_xyz": "H 0.00 0.00 0.00; O -0.36 -0.88 0.24; O -1.49 1.51 -0.42; O 1.14 0.71 -1.76; Zn 0.66 -1.88 -1.07; Zn -0.79 0.90 -2.15; Zn 0.82 -1.28 1.95; In -2.59 -0.43 -0.11; In -0.80 1.87 1.75; O 1.10 2.49 0.77; O 0.15 0.31 2.85; O 2.53 -0.59 1.32; Zn 2.56 1.40 1.41; O -2.67 0.78 1.78; O -2.39 -0.33 -2.33", "H's_wavenumbers_cm⁻¹": [3564, 912, 881], "formation_energy_eV": {"r²SCAN": -0.86, "HSE06": -0.76, "DD-PBE0": -0.43, "HISS": -0.44, "HSE06, relaxed": -0.67}, "of_which_the_images'_correction_in_r²SCAN_eV": 0.07, "a_lower_form_one_hop_away": {"hop": "the proton moves to another O", "barrier_in_r²SCAN_eV": 0.54, "formation_energy_eV": {"r²SCAN": -0.98, "HSE06": -0.84, "DD-PBE0": -0.51, "HISS": -0.52, "HSE06, relaxed": -0.76}}, "to_add_for_a_free_energy_eV": {"for its H, against 0.05 bar of H₂": {"100 °C": 0.45}}}, {"charge": "0", "searched_without": "any start from the hydroxyl beside trapped electrons, which with one electron may be a form too, and the lowest", "starting_structures": "2, of which 1 trapped their charge elsewhere in the film and 1 gave electrons to the conduction band", "no_form": "r²SCAN found none here, and the hybrids weren't tried."}, {"charge": "−1", "searched_as": "H⁻ on metal", "starting_structures": "45, of which 7 went to another place or bonding and 9 gave electrons to the conduction band", "hydrogen_is": "H on metal", "hydrogen": [{"nearest_O_Å": 2.351, "its_metals": "In at 1.78 Å (5 O), In at 1.96 Å (5 O)", "Bader_charge_e": -0.44}], "from_the_chosen_site_Å": 3.32, "film's_change": {"furthest_move": "O by 1.50 Å", "move_over_0.5_Å": "2 O and 1 Zn", "bonds_broken": "2 In–O and 1 Zn–O", "bonds_made": "2 In–O and 1 Zn–O"}, "atoms_within_3.5_Å_xyz": "H 0.00 0.00 0.00; In -0.19 -1.72 -0.40; In -0.94 1.72 0.03; O 1.08 2.00 -0.60; O 0.15 1.34 2.02; O 0.35 -0.94 -2.44; O -2.37 -1.35 0.05; In 2.13 1.26 1.26; O -0.36 -2.08 1.89; O -2.16 0.93 -1.83; In 1.61 0.89 -2.38; O 2.60 -0.73 1.68; O 1.79 -2.72 -0.17; In -0.20 -0.43 3.36; O -2.88 1.60 0.85; Zn -3.40 0.18 -0.40", "H's_wavenumbers_cm⁻¹": [1769, 702, 657], "highest_filled_Kohn–Sham_level_with_over_8%_on_H,_where_near_or_over_the_valence_edge_eV": {"r²SCAN": -1.12, "HSE06": -1.93, "DD-PBE0": -2.7, "HISS": -2.77, "HSE06, relaxed": -2.0}, "formation_energy_eV": {"r²SCAN": 1.32, "HSE06": 1.08, "DD-PBE0": 0.72, "HISS": 0.51, "HSE06, relaxed": 1.06}, "of_which_the_images'_correction_in_r²SCAN_eV": 0.1, "to_add_for_a_free_energy_eV": {"for its H, against 0.05 bar of H₂": {"100 °C": 0.31}}}, {"charge": "−1", "searched_as": "a hydroxyl beside two trapped electrons", "starting_structures": "98, of which 72 gave electrons to the conduction band, 6 went to another place or bonding and 1 trapped their charge elsewhere in the film", "hydrogen_is": "a hydroxyl", "hydrogen": [{"nearest_O_Å": 0.984, "next_O_Å": 1.99, "between_those_O_Å": 2.83, "nearest_O's_metals": "Zn at 2.09 Å (4 O), In at 2.20 Å (5 O), In at 2.33 Å (6 O)", "Bader_charge_e": 0.6}], "trapped_electrons": {"of_the_highest_filled_level": "In with 4 O has 17% (and gains 0.53 e), In with 5 O has 15% (and gains 0.44 e)", "closest_of_those_metals": "In–In at 2.88 Å, against 3.70 in the perfect film"}, "from_the_chosen_site_Å": 2.77, "film's_change": {"furthest_move": "O by 1.39 Å", "move_over_0.5_Å": "4 O, 2 In and 1 Zn", "bonds_broken": "4 In–O and 1 Zn–O", "bonds_made": "3 In–O and 2 Zn–O"}, "atoms_within_3.5_Å_xyz": "H 0.00 0.00 0.00; O 0.17 0.44 -0.86; O -1.27 -1.24 0.90; Zn -1.89 0.52 -1.21; Zn -0.38 -2.41 -0.23; O 0.20 2.09 1.51; In 1.33 2.39 -0.35; In 1.52 -0.68 -2.21; O 1.58 -0.98 2.14; O 1.43 -2.36 -0.89; O -2.61 1.15 0.49; Zn 1.64 0.99 2.18; Zn -0.29 -1.55 2.54; Zn 2.63 -1.77 0.78; O 2.90 1.50 0.71; In -1.70 1.59 2.46", "H's_wavenumbers_cm⁻¹": [3403, 947, 847], "trapped_electrons'_Kohn–Sham_level_eV": {"r²SCAN": 0.17, "HSE06": -0.25, "DD-PBE0": -0.94, "HISS": -0.63, "HSE06, relaxed": -0.53}, "formation_energy_eV": {"r²SCAN": 1.16, "HSE06": 1.02, "DD-PBE0": 0.7, "HISS": 0.87, "HSE06, relaxed": 0.98}, "of_which_the_images'_correction_in_r²SCAN_eV": 0.04, "relaxed_at_+1,_in_r²SCAN_at_the_lower_cutoff": {"over_the_form_given_at_+1_eV": 0.27, "film's_furthest_atom_from_its_first_place_Å": 0.88}}], "level_(+1/−1)_from_the_conduction_edge_eV": {"r²SCAN": 1.01, "HSE06": 0.89, "DD-PBE0": 0.57, "HISS": 0.48, "HSE06, relaxed": 0.82}, "that_level_with_each_form_at_−1_eV": {"searched as H⁻ on metal": {"r²SCAN": 1.09, "HSE06": 0.92, "DD-PBE0": 0.58, "HISS": 0.48, "HSE06, relaxed": 0.87}, "searched as a hydroxyl beside two trapped electrons": {"r²SCAN": 1.01, "HSE06": 0.89, "DD-PBE0": 0.57, "HISS": 0.66, "HSE06, relaxed": 0.82}}, "that_level_with_the_lower_forms_one_hop_away_eV": {"r²SCAN": 1.07, "HSE06": 0.93, "DD-PBE0": 0.61, "HISS": 0.52, "HSE06, relaxed": 0.87}, "stable_charge_at_the_conduction_edge,_before_any_hop": {"r²SCAN": "+1", "HSE06": "+1", "DD-PBE0": "+1", "HISS": "+1", "HSE06, relaxed": "+1"}, "those_methods_agree_on_it": true, "notes": ["In the first form at −1, the film doesn't go back once the defect is undone, but in r²SCAN stays 0.41 eV over where it began.", "In the second form at −1, in r²SCAN and HSE06, the highest filled level lies over the conduction edge or within 0.3 eV of it, so in a larger cell the band may take its electrons."], "note_on_the_runs": "A run of rough relaxations has up to four, with the time of all and the steps of the longest.", "run_times": ["rough r²SCAN relaxations of a search, in our DFT code, 32 runs (168 to 169 atoms): 39 to 682 s each on 8 vCPUs (AMD EPYC).", "relaxations with a learned potential, and not DFT, 2 runs (169 atoms): 6 to 9 s each on one shared H100.", "r²SCAN relaxation and single point, in our DFT code, 6 runs (168 to 169 atoms): 170 to 230 s each on 8 vCPUs (AMD EPYC).", "single points in HSE06, DD-PBE0, HISS, with the search for lower states, in our DFT code, 3 runs (168 to 169 atoms): 39 to 58 s each on one H200.", "HSE06 relaxation and single point, in our DFT code, 3 runs (168 to 169 atoms): 31 to 33 s each on one H200.", "r²SCAN force constants by finite differences, in our DFT code, 3 runs (169 atoms): 215 to 1,126 s each on 8 vCPUs (AMD EPYC, Intel Xeon).", "the molecule H₂ in each method, in our DFT code (2 atoms): 46 s on one H200.", "rough r²SCAN relaxations of a search, in our DFT code, 27 runs (168 to 169 atoms): 140 to 2,660 s each on 4 vCPUs (AMD EPYC, Intel Xeon).", "single points in HSE06, DD-PBE0, HISS, with the search for lower states, in our DFT code (169 atoms): 49 s on one H100.", "HSE06 relaxation and single point, in our DFT code (169 atoms): 30 s on one H100.", "single points in r²SCAN, HSE06, DD-PBE0, HISS, with the search for lower states, in our DFT code (168 atoms): 122 s on one H200.", "single points in HSE06, with the search for lower states, in our DFT code (168 atoms): 47 s on one H200."]}